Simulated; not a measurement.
{"formula": "InS", "space_group": "I4/mmm", "property": "electric field gradients and quadrupole couplings", "method": {"name": "r²SCAN", "program": "dft", "known_error": "In our tests on 74 crystals, 83 quadrupole couplings of various elements lay typically 10% from the measured ones, and within 25% four times in five, though small ones can be far off."}, "notes": ["The gradients are for atoms at rest. Vzz is the tensor's principal value of largest size. A coupling is the size of eQVzz/h, for the isotope's tabulated quadrupole moment Q (Stone, IAEA, INDC(NDS)-0833, 2021).", "Spin–orbit coupling is left out, which can move the gradients at and beside In. In our tests it moved some heavy elements' by next to nothing, and Bi's in Bi₂Se₃ by over half."], "caution": "The crystal's structure or ground state is in some doubt; see the notes after the results.", "values": {"sites": {"In": {"Vzz_1e21_V_per_m2": -22.5, "asymmetry": 0.0, "Vzz_axis": "along c (along its bonds to In and S)", "isotope": "115In", "quadrupole_coupling_size_MHz": 419, "highest_NQR_line_MHz": 69.9}, "S": {"Vzz_1e21_V_per_m2": 2.59, "asymmetry": 0.0, "isotope": "33S", "quadrupole_coupling_size_MHz": 4.34, "highest_NQR_line_MHz": 2.17}}}, "structure": {"cell": {"a": 3.98, "c": 11.274}, "sites": [["In", "4e", 0, 0, 0.1239], ["S", "4e", 0, 0, 0.3481]], "relaxed_in": "r²SCAN", "starting_structure": "a calculated one from the Materials Cloud three-dimensional crystals database, as copied in the data set Massive Atomic Diversity"}, "ground_state": {"method": "r²SCAN", "program": "dft", "energy_above_hull_meV_per_atom": 44, "magnetic_order": "none"}, "notes_on_the_results": {"notes": ["By Löwdin's projections, In's p orbital along the axis of Vzz holds 0.65 electrons, and the two across it 0.44 each on average. These counts move charge from anions to cations, so they compare only between sites with like neighbours, and to about 0.03 electron. They can explain a change of tens of percent in a gradient, but no smaller one.", "The remaining notes are on the crystal's structure and ground state.", "The crystal lies 44 meV per atom above another structure of this formula, one built by analogy with a form of InSe, in space group P6_3/mmc.", "Another structure of this formula, a measured one (COD 1540925) in space group Pnnm, lies 39 meV per atom below the crystal.", "In r²SCAN, a gap as narrow as this crystal's is often half the real one, or less."]}, "run_times": {"this_property": ["r²SCAN single point with electric field gradients (4 atoms, 400 k-points): 2 s on 4 vCPUs (AMD EPYC).", "r²SCAN single point (4 atoms, 400 k-points): 4 s on 4 vCPUs (AMD EPYC).", "Together these used 24 vCPU-seconds."]}}